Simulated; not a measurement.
{"formula": "CsLaCuF6", "space_group": "Imma", "property": "relaxed structure and formation energy", "method": {"name": "r²SCAN+U (U = 3 eV on Cu)", "program": "dft", "known_error": "On oxides, oxysalts and halides of mono- and divalent Cu in our tests, each left out of the fit of its elements' energies, it missed measured formation enthalpies by 0.02 eV per atom on average. Its competing phases and elements may have used any of our builds. Put on one zero, their energies agreed within 0.13 meV per atom in nine of ten, but about one magnetic run in fifty ended in another state."}, "notes": ["A learned potential took the relaxation's first steps, and DFT finished it. No distortion of lower symmetry was looked for, except any that an order of spins or orbitals brings, so the crystal may be unstable against one.", "The hull is built from a list of measured and predicted phases of these elements, in the same method. Most of those were relaxed by a learned potential and then loosely by DFT, which in a few left the potential's cell as it was.", "The energies of the metals with a U, and of O₂, F₂ and Cl₂, each have a shift that is fitted to measured formation enthalpies.", "A label such as F1 counts that element's sites, in the structure's order.", "The formation energy is relative to bcc Cs, double hcp La, Cu's fitted energy and F₂'s fitted energy.", "Our list of phases has no other structure of this formula, so none was compared.", "In our tests on five chlorides and bromides, the gap in r²SCAN with a U was up to 1.5 eV too narrow. We have tested no fluoride, whose gap may be several eV too narrow.", "r²SCAN+U can choose the wrong magnetic order, or give one to a crystal that really has none."], "caution": "Some of these results are doubtful; see the notes after them.", "values": {"formation_energy_eV_per_atom": -3.261, "energy_above_hull_meV_per_atom": 72, "band_gap_eV": 3.17, "gap_is_direct": false, "least_direct_gap_eV": 3.2, "density_g_per_cm3": 4.72, "volume_Å3_per_atom": 17.56, "magnetic_order": "antiferromagnetic", "kind_of_order_is_decided_in_this_method": true, "net_moment_μB_per_formula_unit": 0.0, "dimensions_of_bonding": 3, "is_polar": false, "nearest_neighbours_Å": {"Cu–F": 1.94, "La–F": 2.36, "Cs–F": 2.97}, "neighbours": {"Cs": "9 F (1 at 2.97, 4 at 3.08 and 4 at 3.16 Å)", "La": "8 F (2 at 2.36, 2 at 2.47 and 4 at 2.48 Å)", "Cu": "6 F (4 at 1.94 and 2 at 2.23 Å)", "F1": "2 Cu at 2.23 Å (124° apart) and 2 La at 2.47 Å", "F2": "2 La at 2.36 Å (113° apart) and 1 Cs at 2.97 Å", "F3": "1 Cu at 1.94 Å, 1 La at 2.48 Å and 2 Cs at 3.08 and 3.16 Å"}, "shortest_distances_of_other_pairs_Å": {"La–Cu": 3.77, "Cs–Cu": 3.9, "Cu–Cu": 3.94, "La–La": 3.94}, "lowest_mixture_of_other_formulas": [{"formula": "LaF3", "space_group": "P-3c1", "share_of_atoms": 0.444, "formation_energy_eV_per_atom": -4.524, "structure_is_from": "the Materials Project"}, {"formula": "Cs7Cu6F19", "space_group": "P2_1/c", "share_of_atoms": 0.444, "formation_energy_eV_per_atom": -2.425, "structure_is_from": "the Materials Project"}, {"formula": "CsCu2F5", "space_group": "P2_1/c", "share_of_atoms": 0.111, "formation_energy_eV_per_atom": -2.2}], "energy_above_that_mixture_meV_per_atom": 72}, "structure": {"cell": {"a": 7.883, "b": 7.873, "c": 10.184}, "sites": [["Cs", "4e", 0, 0.25, 0.6697], ["La", "4c", 0.25, 0.25, 0.25], ["Cu", "4a", 0, 0, 0], ["F", "4e", 0, 0.25, 0.1033], ["F", "4e", 0, 0.25, 0.3778], ["F", "16j", 0.1784, 0.0154, 0.8688]], "relaxed_in": "r²SCAN+U (U = 3 eV on Cu)", "before_relaxation": {"source": "a calculated one from the Alexandria database", "space_group": "Imma", "cell": {"a": 7.876, "b": 8.052, "c": 10.322}, "sites": [["Cs", "4e", 0, 0.25, 0.6681], ["La", "4c", 0.25, 0.25, 0.25], ["Cu", "4a", 0, 0, 0], ["F", "4e", 0, 0.25, 0.1099], ["F", "4e", 0, 0.25, 0.3785], ["F", "16j", 0.1806, 0.0128, 0.869]]}}, "notes_on_the_results": {"notes": ["Through its 8 F, La shares edges with 2 La and 4 Cu. Through its 6 F, Cu shares edges with 4 La, and corners with 2 Cu (Cu–F–Cu 124°). That count leaves out Cs.", "Occupations of the d shells' natural orbitals, out of 1 for each spin, with U = 3 eV on Cu: Cu, majority 1.00 × 2, 0.99 × 3 and minority 1.00 × 3, 0.99, 0.22.", "The electrons with a U may settle in several states, and this is the lowest that a search found in this cell.", "The band gap is indirect, from Γ to the zone-boundary point k = (0, 0.5, 0.5). The least direct gap lies at Γ. Here k is in the reciprocal axes of the conventional cell."]}, "run_times": {"relaxation_and_ground_state": ["The learned potential PET-MAD, first guess at the structure, which DFT may not use (18 atoms): 11 s on 4 vCPUs (AMD EPYC).", "r²SCAN+U single point, 8 runs (18 atoms): from 7 s (3×3×3 k-mesh, light settings) to 27 s (32 k-points, spin-polarised, light settings) on 4 vCPUs (Intel Xeon), summing to 2.5 min.", "r²SCAN+U single point, 7 runs (spin-polarised): from 9 s (36 atoms, 16 k-points, light settings) to 21 s (18 atoms, 5×5×5 k-mesh) on 16 vCPUs, summing to 1.8 min.", "r²SCAN+U search for the lowest filling of the orbitals, 2 runs (18 atoms, 2×2×2 k-mesh, spin-polarised, light settings): 23 s to 1.8 min each on 4 vCPUs (Intel Xeon).", "r²SCAN+U relaxation (18 atoms, 3×3×3 k-mesh, spin-polarised, 5 steps): 39 s on 16 vCPUs (Intel Xeon).", "r²SCAN+U single point with band energies, 2 runs (18 atoms, 5×5×5 k-mesh, spin-polarised): 33 s (bands at 53 k-points) and 1.7 min (bands at 79 k-points) on 16 vCPUs (Intel Xeon).", "Together these used 95 vCPU-minutes."]}}